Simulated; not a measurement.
{"formula": "Y2RuRh", "space_group": "P4/mmm", "property": "relaxed structure and formation energy", "method": {"name": "r²SCAN", "program": "dft", "known_error": "On alloys and other crystals with few anions or none in our tests, it missed measured formation enthalpies by 0.05 eV per atom and volumes by 1.5% on average. Its competing phases and elements may have used any of our builds. Put on one zero, their energies agreed within 0.13 meV per atom in nine of ten, but about one magnetic run in fifty ended in another state."}, "notes": ["A learned potential took the relaxation's first steps, and DFT finished it. No distortion of lower symmetry was looked for, except any that an order of spins or orbitals brings, so the crystal may be unstable against one.", "The hull is built from a list of measured and predicted phases of these elements, in the same method. Most of those were relaxed by a learned potential and then loosely by DFT, which in a few left the potential's cell as it was.", "In our tests the cohesive energies of 22 transition metals missed by 0.4 eV per atom on average, and a compound carries its elements' errors in proportion.", "The states at the Fermi level are averaged over about 0.1 eV.", "The formation energy is relative to hcp Y (ferromagnetic in r²SCAN, unlike the real metal; the moments lower that metal by about 40 meV per Y atom), hcp Ru and fcc Rh."], "values": {"formation_energy_eV_per_atom": -0.605, "energy_above_hull_meV_per_atom": 6, "cohesive_energy_eV_per_atom": 5.6, "band_gap_eV": 0.0, "states_at_fermi_level_per_eV_per_atom": 0.44, "unenhanced_sommerfeld_coefficient_mJ_per_K2_per_mol_of_atoms": 1.03, "density_g_per_cm3": 8.05, "volume_Å3_per_atom": 19.68, "magnetic_order": "none", "dimensions_of_bonding": 3, "is_polar": false, "nearest_neighbours_Å": {"Y–Rh": 2.95, "Y–Ru": 2.95}, "neighbours": {"Y": "4 Ru at 2.95 Å, 4 Rh at 2.95 Å and 6 Y (4 at 3.40 and 2 at 3.41 Å)", "Ru": "8 Y at 2.95 Å, 4 Rh at 3.40 Å and 2 Ru at 3.41 Å", "Rh": "8 Y at 2.95 Å, 4 Ru at 3.40 Å and 2 Rh at 3.41 Å"}, "lowest_mixture_of_other_formulas": [{"formula": "Y3RuRh2", "space_group": "Cmmm", "share_of_atoms": 0.75, "formation_energy_eV_per_atom": -0.706, "structure_is_from": "Alexandria"}, {"formula": "Y3Ru2", "space_group": "I4/mmm", "share_of_atoms": 0.156, "formation_energy_eV_per_atom": -0.331, "structure_is_by_analogy": true}, {"formula": "YRu2", "space_group": "P6_3/mmc", "share_of_atoms": 0.094, "formation_energy_eV_per_atom": -0.314, "structure_is_from": "the Materials Project"}], "energy_above_that_mixture_meV_per_atom": 6}, "structure": {"cell": {"a": 4.804, "c": 3.411}, "sites": [["Y", "2e", 0, 0.5, 0.5], ["Ru", "1a", 0, 0, 0], ["Rh", "1c", 0.5, 0.5, 0]], "relaxed_in": "r²SCAN", "before_relaxation": {"source": "a calculated one from the Open Quantum Materials Database", "space_group": "P4/mmm", "cell": {"a": 4.827, "c": 3.428}, "sites": [["Y", "2e", 0, 0.5, 0.5], ["Ru", "1a", 0, 0, 0], ["Rh", "1c", 0.5, 0.5, 0]]}}, "notes_on_the_results": {"notes": ["Another structure of this formula, one from the Materials Project in space group Fm-3m, lies 3 meV per atom above the crystal, which counts as a tie, and has nearly the same volume.", "No lower state came from starting with parallel or opposed spins."]}, "run_times": {"relaxation_and_ground_state": ["The learned potential PET-MAD, first guess at the structure, which DFT may not use (4 atoms): 11 s on 4 vCPUs (Intel Xeon).", "r²SCAN single point, 9 runs: from 7 s (4 atoms, 384 k-points, light settings) to 22 s (8 atoms, 192 k-points, spin-polarised, light settings) on 4 vCPUs, summing to 1.7 min.", "r²SCAN relaxation (4 atoms, 448 k-points, 4 steps): 11 s on 4 vCPUs (Intel Xeon).", "r²SCAN relaxation (4 atoms, 2,548 k-points, 4 steps): 8 s on 16 vCPUs (Intel Xeon).", "r²SCAN single point with band energies (4 atoms, 512 k-points, bands at 250 k-points): 13 s on 4 vCPUs (Intel Xeon).", "Together these used 11 vCPU-minutes."]}}